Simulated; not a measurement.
{"material": "amorphous SiO₂/largely crystalline HfO₂ with an oxide layer of 50% Sc and 50% Te", "family": "dipole layers between amorphous silica and largely crystalline hafnia", "design": {"dopant": "Sc", "codopant": "Te", "share": 50}, "added_cations_1e14_per_cm2": {"Sc": 3.63, "Te": 3.63}, "method": "Learned potentials made this structure. NEP89 quenched the two films, and PET-MAD relaxed them, and then, with every mass set to 25 u, melted the middle of the stack at 5000 K, held it at 3200 K for 4.5 ps, cooled it to 1400 K in 9 ps and then to 100 K, and relaxed it. r²SCAN at 500 eV (PAW, Γ point, dipole correction) then relaxed it for up to 12 steps, towards 0.12 eV/Å. Atoms tagged 0 stayed where the potentials put them, and those tagged 2 moved as one body. The undoped stacks' and crystalline oxides' values were calculated beforehand in the DFT code, with the same PAW files. A threshold shift is the vacuum step of a blank, which is the same stack with a layer of HfO₂, less this stack's.", "check_against_measurements": "This method missed its check: for six elements, differences between mean shifts were 0.32 V off, where 0.25 was allowed and predicting no change gives 0.44. That supports a large change's direction, and not its size. The other quantities are unchecked. Measured with Sc alone, in other stacks: −0.05 V for a whole film of its oxide, with fixed charge taken out (Adachi et al., ECS Transactions 11(4), 157, 2007). No measured shift was compared for Te.", "limits": "There is no silicon channel, gate metal or fixed charge, and the layer was put at the interface by hand. The potentials have no explicit long-range electrostatics. PET-MAD's energies favour large dipoles more than r²SCAN's do, so it probably exaggerates differences between layers. The slab's free faces can set its gap. The melt's height is fixed by an assumed volume for each oxide, which the added thickness mostly repeats.", "note": "This is one small glass. Its step scatters from glass to glass by 0.6 to 1.2 V, depending on the layer, so only the mean of many is a prediction. A state's shares are as the DFT code divides it among the atoms, and another division would give other shares.", "zero_of_the_shifts": "The blank only adds HfO₂ to HfO₂, which should shift nothing, yet its vacuum step lies 0.26 ± 0.05 V from that of the stack with no layer, for an unknown cause. So the zero of these shifts is unsure by about that much, and those from the blank were mostly more negative than the measured ones.", "threshold_shift_of_all_cells_V": {"mean": -0.511, "standard_error": 0.065, "cells": 126, "mean_from_the_stack_with_no_layer": -0.248}, "r2SCAN": {"vacuum_step_hafnia_less_silica_eV": -0.789, "slab_gap_eV": 3.771, "highest_filled_state_shares": {"O": 0.92, "Si": 0.0, "Hf": 0.03, "Sc": 0.02, "Te": 0.02}, "lowest_empty_state_shares": {"O": 0.47, "Si": 0.03, "Hf": 0.04, "Sc": 0.03, "Te": 0.44}, "threshold_shift_V": -0.477, "largest_force_left_eV_per_angstrom": 0.069, "dopants": {"Sc": {"effective_coordination_number": 4.78, "oxygen_bond_angstrom": 2.056, "share_of_its_oxygens_on_Si": 0.17, "share_of_its_oxygens_on_Hf": 0.78}, "Te": {"effective_coordination_number": 3.02, "oxygen_bond_angstrom": 1.908, "share_of_its_oxygens_on_Si": 0.38, "share_of_its_oxygens_on_Hf": 0.38}}, "Si_O_Si_bridges": 43, "oxygens_on_one_Si": 10, "O_O_bonds": 0}, "structure_from_the_learned_potentials": {"cell_angstrom": [10.5, 10.5, 29.0], "elements": "O O Si O O O O O O Si Si O Si Si Si O O O Si O O O Si O O O Si Si O O Si O O O Si O Si O O Si O O O O O Si O Si O Si Si O O Si Si Si O O O O O Si O O O O Si Si O O O O Hf O O Hf Hf O O Hf O O O Hf O O O O O O O O O Hf O O O Hf Hf O O Hf O Hf O O Hf O Hf O Hf O O O Hf O Hf Hf O O O O O Hf Hf O Hf Hf Hf Hf O O O O O O Hf O O O O Hf O O O O O O O O O O Sc Te O O Sc Te O Sc O Sc O Te Te O", "tags": "0111101110000010111110111110000101101110001000100110001101101110110101012112212111112221121122221122211112222121211112222211211211111122112222221111111111111111111111", "positions_angstrom": [[4.499, 5.243, 7.872], [1.887, 2.452, 9.586], [3.447, 4.416, 11.936], [5.94, 9.634, 16.445], [1.886, 8.169, 11.008], [5.368, 9.921, 7.702], [2.909, 3.584, 15.476], [9.364, 0.424, 9.681], [9.932, 9.148, 11.357], [0.792, 3.009, 8.523], [7.914, 2.068, 6.248], [8.447, 5.785, 8.382], [2.76, 0.124, 5.508], [0.438, 2.083, 5.738], [7.843, 6.67, 9.599], [2.792, 8.955, 5.095], [0.048, 6.985, 12.446], [8.339, 8.241, 9.386], [0.679, 8.39, 12.034], [8.393, 6.238, 11.056], [7.428, 9.952, 11.088], [0.823, 3.657, 5.353], [3.392, 8.456, 10.537], [6.017, 1.192, 9.671], [6.714, 1.444, 15.254], [7.98, 2.032, 11.193], [2.048, 0.094, 13.283], [3.788, 9.513, 7.896], [1.086, 4.467, 7.804], [6.609, 2.054, 5.243], [2.963, 7.455, 5.925], [3.84, 7.101, 9.809], [4.731, 3.863, 5.618], [4.361, 4.643, 13.25], [4.72, 5.825, 9.412], [4.02, 1.155, 5.09], [1.763, 1.985, 11.141], [1.222, 9.198, 13.317], [4.41, 8.896, 11.707], [8.201, 5.135, 6.925], [9.337, 1.757, 5.495], [6.716, 5.608, 6.356], [0.148, 2.134, 11.501], [8.079, 3.522, 6.952], [2.84, 0.066, 7.127], [6.01, 0.874, 8.118], [6.253, 6.347, 9.579], [5.057, 2.26, 5.776], [9.622, 5.495, 6.154], [9.422, 1.902, 10.413], [6.756, 0.927, 11.071], [3.342, 8.028, 7.402], [1.396, 0.926, 5.048], [5.08, 5.308, 6.343], [4.93, 9.986, 12.795], [9.053, 6.378, 12.533], [7.493, 1.018, 7.439], [1.42, 1.858, 17.787], [8.169, 7.206, 13.572], [1.676, 6.366, 5.942], [4.23, 4.724, 10.539], [5.765, 0.748, 16.45], [9.828, 3.001, 9.283], [4.261, 6.503, 5.545], [3.428, 9.648, 9.453], [6.153, 7.018, 15.554], [0.707, 5.04, 6.292], [8.784, 9.514, 10.312], [0.707, 1.94, 7.32], [2.87, 2.873, 11.929], [5.08, 1.998, 7.389], [5.613, 4.118, 16.162], [9.155, 4.661, 22.413], [5.698, 10.425, 20.216], [2.009, 2.117, 20.256], [3.903, 2.074, 23.519], [7.403, 2.075, 23.521], [4.05, 2.548, 18.916], [5.652, 6.023, 23.894], [2.053, 8.749, 18.017], [2.14, 10.068, 20.271], [7.253, 4.945, 18.233], [8.927, 7.534, 16.345], [9.109, 8.549, 18.266], [0.399, 8.797, 22.137], [9.156, 3.219, 23.943], [3.903, 8.796, 22.134], [7.614, 9.903, 18.455], [6.134, 1.39, 17.877], [3.907, 6.075, 21.935], [7.268, 2.87, 19.415], [0.305, 7.324, 18.115], [7.398, 8.795, 22.136], [9.148, 9.909, 22.42], [7.401, 6.077, 21.935], [9.149, 0.775, 23.893], [1.424, 1.187, 14.267], [0.439, 6.175, 19.807], [5.651, 9.913, 22.423], [7.408, 3.546, 22.127], [2.152, 3.216, 23.937], [0.467, 0.773, 19.75], [9.095, 7.401, 19.92], [7.298, 8.48, 14.906], [5.587, 7.566, 20.095], [0.404, 6.077, 21.934], [5.656, 4.663, 22.412], [5.652, 0.778, 23.9], [0.4, 7.32, 23.523], [2.168, 6.978, 16.687], [3.902, 7.321, 23.523], [3.684, 4.999, 18.081], [9.147, 8.465, 23.948], [5.567, 4.938, 20.221], [8.982, 3.695, 18.379], [2.233, 7.355, 19.725], [7.292, 6.253, 19.849], [0.402, 2.073, 23.517], [2.151, 6.021, 23.89], [3.906, 3.545, 22.125], [2.152, 0.774, 23.89], [0.399, 0.826, 21.934], [4.394, 7.386, 17.873], [7.61, 0.948, 19.764], [7.398, 7.32, 23.524], [3.866, 9.853, 18.457], [2.207, 3.429, 18.775], [2.151, 9.908, 22.418], [5.75, 8.976, 18.524], [3.743, 0.8, 19.872], [9.211, 10.226, 20.364], [9.125, 4.905, 20.176], [2.19, 4.892, 20.305], [0.283, 9.802, 18.316], [3.909, 0.826, 21.936], [2.151, 8.464, 23.946], [3.947, 6.304, 19.833], [0.492, 4.661, 18.324], [7.399, 0.826, 21.937], [0.404, 3.546, 22.123], [5.648, 8.468, 23.952], [2.155, 4.66, 22.412], [9.152, 6.023, 23.892], [5.654, 3.221, 23.938], [2.07, 0.494, 11.666], [0.965, 5.722, 14.728], [9.545, 2.112, 19.504], [5.582, 0.883, 12.175], [3.629, 10.413, 13.661], [4.321, 1.372, 16.033], [8.888, 2.042, 16.967], [9.463, 4.821, 12.969], [5.711, 3.471, 18.346], [4.603, 3.212, 14.763], [9.132, 4.79, 16.515], [8.677, 10.058, 15.405], [2.272, 1.121, 16.104], [8.638, 1.418, 15.24], [6.095, 9.336, 13.656], [7.479, 5.985, 16.554], [1.991, 5.209, 12.163], [0.082, 6.155, 16.466], [2.181, 9.737, 16.366], [0.79, 4.387, 13.491], [3.859, 6.174, 16.473], [7.199, 7.448, 18.15]]}, "structure_after_r2SCAN": {"cell_angstrom": [10.5, 10.5, 29.0], "elements": "O O Si O O O O O O Si Si O Si Si Si O O O Si O O O Si O O O Si Si O O Si O O O Si O Si O O Si O O O O O Si O Si O Si Si O O Si Si Si O O O O O Si O O O O Si Si O O O O Hf O O Hf Hf O O Hf O O O Hf O O O O O O O O O Hf O O O Hf Hf O O Hf O Hf O O Hf O Hf O Hf O O O Hf O Hf Hf O O O O O Hf Hf O Hf Hf Hf Hf O O O O O O Hf O O O O Hf O O O O O O O O O O Sc Te O O Sc Te O Sc O Sc O Te Te O", "tags": "0111101110000010111110111110000101101110001000100110001101101110110101012112212111112221121122221122211112222121211112222211211211111122112222221111111111111111111111", "positions_angstrom": [[4.499, 5.243, 7.872], [1.9, 2.419, 9.563], [3.557, 4.29, 11.948], [6.073, 9.378, 16.474], [1.963, 8.121, 11.009], [5.368, 9.921, 7.702], [3.088, 3.347, 15.464], [9.421, 0.367, 9.677], [9.999, 9.085, 11.366], [0.792, 3.009, 8.523], [7.914, 2.068, 6.248], [8.447, 5.785, 8.382], [2.76, 0.124, 5.508], [0.438, 2.083, 5.738], [7.874, 6.629, 9.628], [2.792, 8.955, 5.095], [0.146, 6.882, 12.401], [8.379, 8.19, 9.416], [0.748, 8.308, 12.026], [8.469, 6.137, 11.042], [7.498, 9.902, 11.094], [0.823, 3.657, 5.353], [3.461, 8.414, 10.528], [6.04, 1.144, 9.684], [6.894, 1.182, 15.305], [8.025, 1.974, 11.185], [2.129, -0.016, 13.27], [3.788, 9.513, 7.896], [1.086, 4.467, 7.804], [6.609, 2.054, 5.243], [2.963, 7.455, 5.925], [3.881, 7.065, 9.78], [4.731, 3.863, 5.618], [4.51, 4.419, 13.243], [4.759, 5.784, 9.422], [4.02, 1.155, 5.09], [1.819, 1.89, 11.106], [1.286, 9.097, 13.32], [4.529, 8.82, 11.664], [8.201, 5.135, 6.925], [9.337, 1.757, 5.495], [6.716, 5.608, 6.356], [0.207, 2.042, 11.487], [8.079, 3.522, 6.952], [2.84, 0.066, 7.127], [6.01, 0.874, 8.118], [6.287, 6.301, 9.614], [5.057, 2.26, 5.776], [9.622, 5.495, 6.154], [9.468, 1.844, 10.412], [6.805, 0.864, 11.076], [3.342, 8.028, 7.402], [1.396, 0.926, 5.048], [5.08, 5.308, 6.343], [5.035, 9.857, 12.811], [9.162, 6.254, 12.502], [7.493, 1.018, 7.439], [1.576, 1.631, 17.784], [8.277, 7.061, 13.551], [1.676, 6.366, 5.942], [4.293, 4.675, 10.544], [5.905, 0.498, 16.473], [9.842, 2.974, 9.298], [4.261, 6.503, 5.545], [3.451, 9.623, 9.457], [6.3, 6.762, 15.554], [0.707, 5.04, 6.292], [8.852, 9.46, 10.325], [0.707, 1.94, 7.32], [2.947, 2.763, 11.88], [5.08, 1.998, 7.389], [5.775, 3.879, 16.171], [9.286, 4.388, 22.445], [5.826, 10.157, 20.251], [2.132, 1.839, 20.282], [4.035, 1.801, 23.551], [7.535, 1.802, 23.553], [4.194, 2.293, 18.985], [5.784, 5.75, 23.926], [2.146, 8.536, 18.059], [2.259, 9.791, 20.278], [7.397, 4.68, 18.265], [9.044, 7.231, 16.353], [9.219, 8.258, 18.245], [0.531, 8.524, 22.169], [9.287, 2.946, 23.975], [4.034, 8.524, 22.166], [7.745, 9.628, 18.504], [6.236, 1.104, 17.922], [4.038, 5.802, 21.967], [7.401, 2.599, 19.449], [0.433, 7.075, 18.144], [7.529, 8.522, 22.168], [9.279, 9.636, 22.452], [7.532, 5.804, 21.967], [9.28, 0.502, 23.925], [1.525, 1.049, 14.291], [0.578, 5.921, 19.836], [5.782, 9.64, 22.455], [7.539, 3.274, 22.159], [2.284, 2.943, 23.968], [0.576, 0.499, 19.797], [9.222, 7.124, 19.924], [7.38, 8.257, 14.926], [5.724, 7.301, 20.139], [0.535, 5.804, 21.966], [5.787, 4.39, 22.444], [5.783, 0.505, 23.932], [0.531, 7.047, 23.555], [2.311, 6.752, 16.735], [4.033, 7.048, 23.555], [3.803, 4.73, 18.081], [9.278, 8.192, 23.98], [5.693, 4.662, 20.233], [9.122, 3.436, 18.441], [2.38, 7.088, 19.728], [7.426, 5.992, 19.876], [0.533, 1.8, 23.549], [2.282, 5.748, 23.922], [4.037, 3.272, 22.157], [2.283, 0.501, 23.922], [0.53, 0.553, 21.966], [4.588, 7.079, 17.898], [7.741, 0.676, 19.806], [7.529, 7.048, 23.556], [4.0, 9.568, 18.49], [2.347, 3.162, 18.825], [2.282, 9.635, 22.45], [5.889, 8.713, 18.557], [3.876, 0.527, 19.9], [9.339, 9.965, 20.407], [9.265, 4.633, 20.212], [2.328, 4.632, 20.339], [0.374, 9.555, 18.336], [4.04, 0.553, 21.968], [2.282, 8.191, 23.978], [4.089, 6.042, 19.865], [0.631, 4.417, 18.361], [7.53, 0.554, 21.969], [0.535, 3.273, 22.155], [5.78, 8.195, 23.984], [2.286, 4.387, 22.444], [9.283, 5.75, 23.924], [5.785, 2.948, 23.97], [2.127, 0.406, 11.66], [1.068, 5.533, 14.748], [9.681, 1.859, 19.56], [5.67, 0.775, 12.217], [3.705, 10.266, 13.645], [4.482, 1.142, 16.017], [9.007, 1.725, 17.07], [9.598, 4.703, 12.928], [5.85, 3.21, 18.386], [4.775, 2.996, 14.765], [9.27, 4.5, 16.542], [8.819, 9.784, 15.497], [2.419, 0.909, 16.112], [8.805, 1.138, 15.338], [6.174, 9.172, 13.686], [7.602, 5.69, 16.559], [2.118, 5.095, 12.229], [0.21, 5.879, 16.518], [2.305, 9.528, 16.411], [0.892, 4.244, 13.482], [3.972, 5.936, 16.505], [7.323, 7.179, 18.172]]}, "run_times": ["melt and quench of 2 cells with the learned potential PET-MAD, 64 runs (166 atoms): 2,055 to 4,814 s each on 4 vCPUs (AMD EPYC, Intel Xeon).", "r²SCAN relaxation, 128 runs (166 atoms): 116 to 928 s each on 16 vCPUs (AMD EPYC, Intel Xeon).", "HSE06 single point, 4 runs (166 atoms): 445 to 542 s each on 16 vCPUs (AMD EPYC)."]}